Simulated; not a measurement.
{"formula": "Sc", "space_group": "P6_3/mmc", "property": "relaxed structure and ground state", "method": {"name": "revPBE+D3", "program": "dft", "in_general": "The crystal is relaxed with density functional theory in a plane-wave PAW code, using revPBE+D3, with spin. That is revPBE, a GGA functional, with the D3(BJ) correction for dispersion forces. DFT starts from a learned potential's guess (PET-MAD or PET-OMat) where that lies near the starting structure, and from the starting structure too where the guess goes far. A few collinear magnetic orders are tried wherever a moment survives, and the relaxation keeps the starting symmetry unless such an order lowers it. All this is at 0 K, for perfectly ordered crystals, without zero-point energy, spin–orbit coupling or a Hubbard U."}, "structure": {"cell": {"a": 3.253, "c": 5.047}, "sites": [["Sc", "2c", "1/3", "2/3", 0.25]], "relaxed_in": "revPBE+D3", "starting_structure": "a measured one from the Crystallography Open Database", "before_relaxation": {"space_group": "P6_3/mmc", "cell": {"a": 3.309, "c": 5.268}, "sites": [["Sc", "2c", "1/3", "2/3", 0.25]]}}, "values": {"volume_Å3_per_atom": 23.12, "density_g_per_cm3": 3.23, "formation_energy_eV_per_atom": 0.0, "band_gap_eV": 0.0, "magnetic_order": "none"}, "measured": ["Measured at an unlisted temperature: a = 3.309 Å and c = 5.268 Å (Saw et al., Physical Review B, 1983; COD 9011704). The relaxed volume is 7.4% smaller."], "notes_on_the_results": {"notes": ["Relaxed Sc: space group P6_3/mmc, 2 atoms in the primitive cell, 23.12 Å³ per atom, 3.23 g/cm³", "Neighbours: Sc has 12 Sc (6 at 3.15 and 6 at 3.25 Å) [anticuboctahedron].", "Formation energy: 0.000 eV per atom, from hcp Sc (space group P6_3/mmc).", "Magnetism: no moments. No lower state came from starting with parallel or opposed spins. The first, coarse run had moments, which died in the relaxation.", "Band gap (revPBE+D3): none, so it is a metal. The density of states at the Fermi level, averaged over about 0.1 eV, is 1.91 per eV per atom."]}, "run_times": {"this_calculation": ["revPBE+D3 single point, 7 runs: from 1 s (2 atoms, 245 k-points, spin-polarised) to 6 s (4 atoms, 882 k-points, spin-polarised, light settings) on 4 vCPUs, summing to 22 s.", "revPBE+D3 relaxation, 3 runs (2 atoms): from 7 s (5,200 k-points, 4 steps) to 60 s (2,250 k-points, spin-polarised, 8 steps) on 4 vCPUs, summing to 95 s.", "revPBE+D3 single point with band energies (2 atoms, 1,152 k-points, bands at 326 k-points): 2 s on 4 vCPUs (AMD EPYC).", "s-dftd3, D3 dispersion energies at several volumes (2 atoms): 1 s on 4 vCPUs (AMD EPYC).", "Together these used 8.0 vCPU-minutes."]}}